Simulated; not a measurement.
{"formula": "Sr2MnPd3Sn4", "space_group": "P-4m2", "property": "relaxed structure and formation energy", "method": {"name": "r²SCAN", "program": "dft", "known_error": "On magnetic metals in our tests, it missed measured formation enthalpies by 0.08 eV per atom and volumes by 2% on average. Its competing phases and elements may have used any of our builds. Put on one zero, their energies agreed within 0.13 meV per atom in nine of ten, but about one magnetic run in fifty ended in another state."}, "notes": ["A learned potential took the relaxation's first steps, and DFT finished it. No distortion of lower symmetry was looked for, except any that an order of spins or orbitals brings, so the crystal may be unstable against one.", "The values with spin–orbit coupling rest on a further run, with no atom moved and the spins started along c. All the others leave it out.", "The hull is built from a list of measured and predicted phases of these elements, in the same method. Most of those were relaxed by a learned potential and then loosely by DFT, which in a few left the potential's cell as it was.", "In our tests the cohesive energies of 22 transition metals missed by 0.4 eV per atom on average, and a compound carries its elements' errors in proportion.", "The states at the Fermi level are averaged over about 0.1 eV.", "A label such as Pd1 counts that element's sites, in the structure's order.", "Our list of phases has no other structure of this formula, so none was compared.", "r²SCAN puts grey tin, the reference for Sn, about 0.1 eV per atom too far below white tin, the metal (against the real difference in Mehl et al., arXiv:2010.07168). So a metal's formation energy can be about 0.1 eV too high for each Sn atom, as our fit to measured intermetallics also finds, with a wide scatter. That changes its energy above the hull only where elemental Sn is a competing phase.", "r²SCAN can give a metal moments that are too large, or that the real one lacks, and can choose the wrong order."], "values": {"formation_energy_eV_per_atom": -0.646, "energy_above_hull_meV_per_atom": 36, "cohesive_energy_eV_per_atom": 3.86, "band_gap_eV": 0.0, "states_at_fermi_level_per_eV_per_atom": 0.49, "unenhanced_sommerfeld_coefficient_mJ_per_K2_per_mol_of_atoms": 1.15, "density_g_per_cm3": 7.22, "volume_Å3_per_atom": 23.55, "magnetic_order": "antiferromagnetic", "kind_of_order_is_decided_in_this_method": true, "net_moment_μB_per_formula_unit": 0.0, "formation_energy_with_spin_orbit_eV_per_atom": -0.643, "band_gap_with_spin_orbit_eV": 0.0, "states_at_fermi_level_with_spin_orbit_per_eV_per_atom": 0.49, "dimensions_of_bonding": 3, "is_polar": false, "nearest_neighbours_Å": {"Pd–Sn": 2.7, "Mn–Sn": 2.72, "Sr–Sn": 3.49}, "neighbours": {"Sr": "8 Sn (4 at 3.49 and 4 at 3.65 Å), 6 Pd (4 at 3.52 and 2 at 3.60 Å) and 2 Mn at 3.60 Å [1 more Sn at 4.25 Å]", "Mn": "4 Sn at 2.72 Å, 4 Pd at 3.24 Å and 4 Sr at 3.60 Å", "Pd1": "4 Sn at 2.72 Å, 4 Mn at 3.24 Å and 4 Sr at 3.60 Å", "Pd2": "5 Sn (1 at 2.70 and 4 at 2.71 Å) and 4 Sr at 3.52 Å", "Sn1 and Sn2": "4 Pd at 2.71 Å, 4 Sn at 3.24 Å and 4 Sr at 3.65 Å [distorted cuboctahedron]", "Sn3": "3 Pd (1 at 2.70 and 2 at 2.72 Å), 2 Mn at 2.72 Å and 4 Sr at 3.49 Å"}, "lowest_mixture_of_other_formulas": [{"formula": "SrPdSn2", "space_group": "Cmcm", "share_of_atoms": 0.8, "formation_energy_eV_per_atom": -0.716, "structure_is_by_analogy": true}, {"formula": "MnPd", "space_group": "P4/mmm", "share_of_atoms": 0.2, "formation_energy_eV_per_atom": -0.544, "structure_is_from": "the Materials Project"}], "energy_above_that_mixture_meV_per_atom": 36}, "structure": {"cell": {"a": 4.578, "c": 11.236}, "sites": [["Sr", "2g", 0, 0.5, 0.2474], ["Mn", "1a", 0, 0, 0], ["Pd", "1b", 0.5, 0.5, 0], ["Pd", "2g", 0, 0.5, 0.6286], ["Sn", "1c", 0.5, 0.5, 0.5], ["Sn", "1d", 0, 0, 0.5], ["Sn", "2g", 0, 0.5, 0.869]], "relaxed_in": "r²SCAN", "before_relaxation": {"source": "a calculated one from the Alexandria database", "space_group": "P-4m2", "cell": {"a": 4.609, "c": 11.221}, "sites": [["Sr", "2g", 0, 0.5, 0.2458], ["Mn", "1a", 0, 0, 0], ["Pd", "1b", 0.5, 0.5, 0], ["Pd", "2g", 0, 0.5, 0.6313], ["Sn", "1c", 0.5, 0.5, 0.5], ["Sn", "1d", 0, 0, 0.5], ["Sn", "2g", 0, 0.5, 0.8726]]}}, "notes_on_the_results": {"notes": ["The formation energy is relative to fcc Sr (ferromagnetic in r²SCAN, unlike the real metal; the moments lower that metal by about 8 meV per Sr atom), antiferromagnetic δ-Mn (lower in r²SCAN than its usual form), fcc Pd (ferromagnetic in r²SCAN, unlike the real metal; the moments lower that metal by about 10 meV per Pd atom) and grey Sn."]}, "run_times": {"relaxation_and_ground_state": ["The learned potential PET-OMat, first guess at the structure, which DFT may not use (10 atoms): 13 s on 4 vCPUs (AMD EPYC).", "r²SCAN single point, 6 runs (spin-polarised): from 25 s (10 atoms, 128 k-points, light settings) to 63 s (20 atoms, 64 k-points, light settings) on 4 vCPUs (AMD EPYC), summing to 4.2 min.", "r²SCAN single point, 7 runs (spin-polarised): from 14 s (20 atoms, 64 k-points, light settings) to 60 s (20 atoms, 256 k-points) on 16 vCPUs (AMD EPYC), summing to 4.1 min.", "r²SCAN relaxation, 2 runs (spin-polarised): 23 s (10 atoms, 192 k-points, 5 steps) and 31 s (20 atoms, 98 k-points, 4 steps) on 16 vCPUs (AMD EPYC).", "r²SCAN single point with band energies (20 atoms, 256 k-points, bands at 57 k-points, spin-polarised): 80 s on 16 vCPUs (AMD EPYC).", "r²SCAN single point with density of states (20 atoms, 50 k-points, 400-point k-mesh for the density of states, spin-polarised): 56 s on 16 vCPUs (AMD EPYC).", "r²SCAN+SOC single point with density of states (20 atoms, 50 k-points, 400-point k-mesh for the density of states): 1.7 min on 16 vCPUs (AMD EPYC).", "Together these used 2.7 vCPU-hours."]}}